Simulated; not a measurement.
{"formula": "PbAc2S4", "space_group": "I-42d", "property": "band gap", "method": {"name": "HSE06, without phonons or spin–orbit coupling, but for the values that name the coupling", "program": "dft", "known_error": "In our tests on 56 compounds of Tl, Pb or Bi, HSE06 without spin–orbit coupling missed the measured gap by 0.5 eV on average, and was usually too wide."}, "notes": ["HSE06's band edges were sought on its k-mesh, at points where the ground state's bands lie at or near their edges, and where its own levels pointed to a narrower gap. So a place that symmetry doesn't fix is usually taken from those bands, and is only rough.", "The change that spin–orbit coupling makes to the gap is from HSE06 made self-consistent with it.", "In our tests on 16 gaps under 4 eV, HSE06 with the coupling was 0.2 eV narrower than measured on average, and it can be 1 eV narrower in an ionic crystal.", "Coordinates of k are in the reciprocal axes of the conventional cell."], "values": {"band_gap_eV": 2.94, "gap_type": "indirect", "valence_top_at": "near k = (0.44, 0.44, 0.06)", "conduction_bottom_at": "near k = (0, 0, 0.34)", "least_direct_gap_eV": 3.16, "least_direct_gap_at": "near k = (0, 0, 0.34)", "band_gap_with_spin_orbit_eV": 2.61, "least_direct_gap_with_spin_orbit_eV": 2.77}, "structure": {"cell": {"a": 8.988, "c": 8.978}, "sites": [["Pb", "4a", 0, 0, 0], ["Ac", "8d", 0.3642, 0.25, 0.125], ["S", "16e", 0.0745, 0.1754, 0.3037]], "relaxed_in": "r²SCAN+rVV10", "starting_structure": "a calculated one from the Alexandria database"}, "ground_state": {"method": "r²SCAN+rVV10", "program": "dft", "energy_above_hull_meV_per_atom": 0, "band_gap_eV": 2.57, "band_gap_with_spin_orbit_eV": 2.24, "magnetic_order": "none"}, "run_times": {"this_property": ["HSE06 single point with band energies, 2 runs (14 atoms): 26 s (3×3×3 k-mesh, bands at 6 k-points) and 35 s (16 k-points, bands at 4 k-points) on 32 vCPUs.", "HSE06+SOC single point with band energies (14 atoms, 16 k-points, bands at 4 k-points): 18 min on 32 vCPUs (Intel Xeon).", "Together these used 10 vCPU-hours."]}}